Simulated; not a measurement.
{"formula": "SbOF", "space_group": "P2_1/c", "property": "Mössbauer parameters", "of": {"nucleus": "121Sb"}, "method": {"name": "r²SCAN+rVV10", "program": "dft", "known_error": "In our tests its isomer shifts missed 16 measured ones by 0.5 mm/s on average, and its quadrupole couplings missed 83 measured ones of various elements, three of them Sb's, by 10% in the median."}, "notes": ["The parameters are for atoms at rest. Velocities are for the γ ray of 37.13 keV. The coupling is eQVzz, for the ground level's tabulated quadrupole moment Q of −543 mb (Stone, IAEA, INDC(NDS)-0833, 2021).", "The isomer shift is against InSb, from the density at the nucleus by a straight line that is fitted to the measured shifts of 16 sites. In our tests that line put InSb itself at +0.47 mm/s, and not at zero. How well it ranks similar crystals hasn't been tested.", "Spin–orbit coupling is left out, which can move the gradients at and beside Sb. In our tests it moved some heavy elements' by next to nothing, and Bi's in Bi₂Se₃ by over half.", "The remaining notes are on the crystal's structure and ground state.", "The gap in r²SCAN+rVV10 is typically 20 to 30% too narrow, by our tests."], "caution": "The crystal's structure or ground state is in some doubt; see the notes after the results.", "structure": {"cell": {"a": 6.433, "b": 4.58, "c": 6.356, "beta": 103.05}, "sites": [["Sb", "4e", 0.2162, 0.0648, 0.1959], ["O", "4e", 0.033, 0.2088, 0.8774], ["F", "4e", 0.3175, 0.7135, 0.9695]], "relaxed_in": "r²SCAN+rVV10", "starting_structure": "a calculated one from the Alexandria database"}, "values": {"sites": {"Sb": {"isomer_shift_mm_per_s": -5.78, "quadrupole_coupling_mm_per_s": 16.52, "Vzz_1e21_V_per_m2": -37.7, "asymmetry": 0.12, "Vzz_axis": "at 17° to its shortest bond (to O)"}}}, "ground_state": {"method": "r²SCAN+rVV10", "program": "dft", "energy_above_hull_meV_per_atom": 25, "magnetic_order": "none"}, "notes_on_the_results": {"notes": ["By Löwdin's projections, Sb's valence shell holds 1.74 s and 1.75 p electrons, of which the p orbital along the axis of Vzz holds 0.78 electrons, and the two across it 0.49 each on average. These counts move charge from anions to cations, so they compare only between sites with like neighbours, and to about 0.03 electron. In our tests such counts followed large changes of a gradient, but not always those of about 10%. In a few test crystals an s electron was worth about −19 mm/s of shift, and a p electron +1.", "The remaining notes are on the crystal's structure and ground state.", "The crystal lies 25 meV per atom above another structure of this formula, a measured one (COD 1528321) in space group Pnma, whose strongest bonds, judged by their lengths, form chains."]}, "run_times": {"this_property": ["r²SCAN+rVV10 single point with electric field gradients (12 atoms, 200 k-points): 14 s on 16 vCPUs (Intel Xeon).", "r²SCAN+rVV10 single point (12 atoms, 200 k-points): 7 s on 16 vCPUs (Intel Xeon).", "Together these used 5.6 vCPU-minutes."]}}